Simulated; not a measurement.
{"formula": "ScIrGa", "space_group": "Pnma", "property": "orbital make-up of the electronic states", "method": {"name": "r²SCAN, with Löwdin's projections of the states", "program": "our DFT code", "known_error": "In our tests on 61 crystals, our DFT code and VASP agreed within 0.05 eV on a centre and 1 point on a share nine times in ten, but another choice of orbitals often changes a share by 10 to 60% of itself, and typically moves a centre by 0.1 eV, or by 0.3 for an early metal's d and 0.7 for a metal's p."}, "notes": ["Our DFT code projects the states on free atoms' orbitals, made orthogonal by Löwdin's method, and our own script averages over energy, so counts and shares are approximate.", "A shell's centre is the mean energy of the middle 80% of its filled states, over all its element's atoms, and its marks are the means around their 10% and 90% points. Its count includes its share of the bonds, so a formally empty shell has one too.", "Energies are from the Fermi level, and states are counted down to −12 eV, or −17 for Sc 3d, Ga 4s and Ga 4p. A shell may have gaps between its marks, so its centre is a mean and needn't be a level. Weight in a distant band can pull a mark far out, and the centre too.", "Densities of states are of both spins, and are converged to about 5%, except beside narrow peaks and in dips. Those at the Fermi level are averaged over about 0.1 eV, so beside a steep edge they take in its tail.", "The rest of the states lies in shells that aren't named, such as most elements' outer s, or in no orbital, as between the atoms. Most metals' empty p shells aren't projected on, so their neighbours' counts and shares take in part of that weight.", "The d shell of Sc is wide enough to take in part of the neighbours' states, so its weight in the filled states and at the Fermi level can be too high.", "These states are calculated without spin–orbit coupling, which would split Ir 5d."], "values": {"filled_shells": {"Sc 3d": {"electrons_per_atom": 1.8, "centre_eV": -2.34, "lower_mark_eV": -5.5, "upper_mark_eV": -0.3}, "Ir 5d": {"electrons_per_atom": 8.1, "centre_eV": -2.73, "lower_mark_eV": -4.4, "upper_mark_eV": -1.5}, "Ga 4s": {"electrons_per_atom": 1.2, "centre_eV": -7.12, "lower_mark_eV": -9.1, "upper_mark_eV": -2.5}, "Ga 4p": {"electrons_per_atom": 2.3, "centre_eV": -3.4, "lower_mark_eV": -6.3, "upper_mark_eV": -0.5}}, "states_at_the_fermi_level_per_eV_per_atom": 0.5, "mean_states_per_eV_per_atom_in_ranges_from_the_fermi_level": {"−1.5 to 0 eV": 0.47, "−0.3 to 0 eV": 0.56, "0 to 0.3 eV": 0.45, "0 to 1.5 eV": 0.52}, "shares_at_the_fermi_level_percent": {"Sc 3d": 37, "Ga 4p": 29, "Ir 5d": 23, "Ga 4s": 2, "the rest": 9}, "states_at_the_fermi_level_per_eV_per_atom_of_its_element": {"Sc 3d": 0.56, "Ir 5d": 0.34, "Ga 4s": 0.037, "Ga 4p": 0.44}}, "structure": {"cell": {"a": 6.38, "b": 4.257, "c": 7.491}, "sites": [["Sc", "4c", 0.0215, 0.25, 0.1845], ["Ir", "4c", 0.2604, 0.25, 0.8882], ["Ga", "4c", 0.1584, 0.25, 0.5651]], "relaxed_in": "r²SCAN", "starting_structure": "a calculated one from the Alexandria database"}, "ground_state": {"method": "r²SCAN", "program": "our DFT code", "energy_above_hull_meV_per_atom": 9, "magnetic_order": "none"}, "notes_on_the_results": {"notes": ["Within 1.5 eV of the Fermi level the density of states, per eV and atom and averaged over about 0.1 eV, is highest (0.74) at +1.10 eV. Within 1.5 eV of the Fermi level it is lowest (0.31) at −0.95 eV."]}, "run_times": {"this_property": ["Our DFT code, r²SCAN single point with density of states (12 atoms, 240 k-points, 1,584-point k-mesh for the density of states): 34 s on 16 vCPUs (AMD EPYC)."]}}